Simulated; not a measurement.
{"what": "The least recoil energy that knocks Cl off a surface, as in sputtering and in the ion step of plasma atomic layer etching", "surface": "Si₀.₅Ge₀.₅(100)-(2×1), with one H on each dimer atom, then modified (H replaced by Cl: 6 in the cell, or 4.9 per nm²)", "kick": "It's given to the Cl atom, along the outward normal.", "series": "Other records change the material, its ending, the modifier, its coverage, the kicked atoms or the angle.", "method": "Born–Oppenheimer molecular dynamics in plane-wave PAW DFT, with r²SCAN in VASP, a cutoff of 400 eV and no dipole correction. It has a shifted 2×2 mesh, Gaussian smearing of 0.08 eV, whose free energy it follows, and the PAW files Cl, Ge, H and Si.", "search": "The kicked atoms are given one common velocity, and the rest start still, at 0 K. Velocity Verlet moves them on VASP's forces, with no thermostat and a time step that keeps each move under about 0.1 Å. As bonds stretch, the electrons are solved again from spin-polarised starts, and a lower state is taken. A trial near the threshold then goes back to about where that state became the lower. The energy that it still gains is added to the outward motion of the kicked atoms and their ligands. A trial ends once the leading atom has turned back, or has come clear, with whatever it carries, by 2.5 Å more than the covalent radii's sum and at least 4 Å, or by 0.8 Å less once it's over the whole slab and pulled by under 0.2 eV/Å. One that does neither in 1.6 ps or 700 steps, or that nears the slab's next image, counts as not leaving. One that is clear counts as leaving if it has energy to spare. That is its kinetic energy along the normal, less the binding that remains and the numerical drift of the total energy, of which a hot molecule, or one with atoms that weren't kicked, is charged only its rise's share. The binding comes from the slab and the fragment calculated apart, each neutral and as it stands. Kicks are tried until one that takes it off and one that doesn't lie within 6%. That assumes that a stronger kick never does less, which can fail where the atom runs into others or can take them with it. Where that seemed likely, a weaker kick was tried too.", "limits": "This is one site and one direction, and counts only the first flight. What leaves is taken to be neutral, and the electrons stay in their lowest state that was found. Their total spin is free to change, which a real flight may be too quick for, and would then cost more. There are no vibrations, which would spread the threshold, and no spin–orbit coupling, which would lower it for a heavy open-shell atom. It isn't the ion energy at which sputtering begins, since an ion passes on only part of its energy, and that has to be turned outwards.", "check_against_measurements": "Three thresholds in r²SCAN were checked against electron-beam damage. A threshold's largest part is the energy to free an atom, which was checked by 24 elements' cohesive energies, without zero-point or spin–orbit terms. In r²SCAN those are a mean of 0.36 eV (6%) off, and the differences between elements 0.51 eV (25%), of which 94% have the right sign. The three thresholds meet the marks that were set beforehand, and those differences miss theirs, of 20%. Neither check has a surface of this sort, so it's unchecked.", "slab": "Cl₆Ge₂₈H₁₈Si₂₈, over 122 Å². The slab was cut from the bulk crystal, with 7 atomic layers and an H-capped back. The lowest 2 layers and their H are held. Of the surface before its modification: The alloy is one random arrangement, with each layer half Ge and every dimer Si–Ge, whereas Ge gathers at a real face. The modified layer is the lowest, in r²SCAN+rVV10 in our DFT code, of those that learned potentials proposed after 6,074 trial structures. A plasma leaves a layer that is less ordered, and often thicker. Its lattice is r²SCAN+rVV10's, from our DFT code. Its free atoms were relaxed in r²SCAN in VASP, to a largest force of 0.04 eV/Å.", "threshold_in_r²SCAN": {"eV": 3.92, "between_eV": [3.789, 3.997], "found": "where the spare energy vanishes, by interpolation", "the_Cl_leaves_just_above_it_as": "Cl", "ratio_to_the_frozen_removal_energy": 1.09}, "the_kicked_atoms": {"about": "In r²SCAN, before the kick. Bonds are judged by distance, up to 1.25 times the covalent radii's sum, but none is counted between a compound's cations, and only one for an H on a non-metal. Bader's charges scatter by about 0.1 e between like atoms, and divide a bond between the host's own atoms unreliably.", "kicked_mass_Da": 35.5, "depth_of_the_Cl_under_the_highest_atom_Å": 0.0, "bonds_to_the_rest_Å": {"Cl–Ge": [2.17]}, "Bader_charges_e": {"the_kicked_Cl": -0.52, "mean_of_the_atoms_that_hold_it": {"Ge": 0.39}}, "the_slab's_gap_on_these_k_points_eV": 1.53}, "frozen_removal_energy": {"about": "The energy to take the kicked atoms far away with every atom frozen, theirs and the slab's, as single points on the r²SCAN structure. The slab and the free atoms are each neutral, and each the lowest that a few starting spins led to. The other methods start from r²SCAN's electronic states, and only rVV10 has long-range dispersion. Nothing relaxes, so it's more than a desorption energy.", "eV": {"r²SCAN": 3.58, "r²SCAN+rVV10": 3.69, "PBEsol": 3.83, "RPBE": 3.3, "HSE06": 3.56}, "the_methods": "agree that it costs energy", "spread_eV": 0.53, "spread_%_of_r²SCAN's": 14.8, "moments_in_r²SCAN_μB": {"free Cl": 1, "the slab that is left": 1.0}}, "trials_in_r²SCAN": [{"kick_eV": 3.789, "outcome": "Cl comes clear, but would fall back", "after_fs": 130, "steps_calculated": 60, "highest_rise_Å": 2.8, "kinetic_energy_along_the_normal_eV": 0.19, "binding_that_remains_eV": 0.31, "spare_eV": -0.14, "gained_by_changes_of_spin_state_eV": 0.03, "drift_of_the_total_energy_%_of_the_kick": 0.6}, {"kick_eV": 3.997, "outcome": "Cl leaves", "after_fs": 112, "steps_calculated": 52, "highest_rise_Å": 2.85, "kinetic_energy_along_the_normal_eV": 0.42, "binding_that_remains_eV": 0.31, "spare_eV": 0.09, "gained_by_changes_of_spin_state_eV": 0.04, "drift_of_the_total_energy_%_of_the_kick": 0.6}, {"kick_eV": 5.309, "outcome": "Cl leaves", "after_fs": 72, "steps_calculated": 35, "highest_rise_Å": 2.83, "kinetic_energy_along_the_normal_eV": 1.86, "binding_that_remains_eV": 0.29, "spare_eV": 1.54, "gained_by_changes_of_spin_state_eV": 0.02, "drift_of_the_total_energy_%_of_the_kick": 0.5}], "the_slowest_flight_that_left": {"about": "In r²SCAN, after the kick of 3.997 eV. The rise, the kinetic energy and the pull are along the normal, for the centre of mass of the kicked atoms with any ligands that hung on them, less any that have broken away. Their moment is that within the PAW spheres, which hold only part of it.", "columns": ["fs", "rise_Å", "kinetic_energy_eV", "the_cell's_potential_energy_eV", "pull_back_eV_per_Å", "moment_μB"], "rows": [[13.2, 0.58, 3.01, 0.96, 2.27, 0.0], [26.4, 1.07, 2.0, 1.89, 1.87, 0.0], [41.8, 1.52, 1.26, 2.56, 1.4, 0.0], [63.8, 2.02, 0.76, 3.06, 0.7, 0.41], [90.2, 2.51, 0.51, 3.32, 0.33, 0.48]], "hardest_pull_eV_per_Å": 2.27, "at_a_rise_of_Å": 0.58, "as_Cl_comes_clear": {"angle_from_the_normal_deg": 18, "kinetic_energy_of_its_sideways_motion_eV": 0.05, "kinetic_energy_of_the_slab_eV": 0.14, "largest_move_of_an_atom_of_the_slab_Å": 0.38}}, "least_energy_of_a_particle_that_could_give_the_kick": {"about": "By the kinematics of one elastic head-on collision, from the r²SCAN threshold. They hold only for one direct hit from behind the atom, as by an electron that has crossed a thin foil, and aren't thresholds for a plasma's ions.", "an_ion_eV": {"He": 10.7, "Ne": 4.23, "Ar": 3.93, "Kr": 4.69, "Xe": 5.85}, "an_electron_keV": 59.8}, "tests_of_the_method": {"The frozen removal energy in r²SCAN on a Γ-centred 3×3 mesh": {"eV": 3.58, "difference_eV": 0.0, "difference_%": 0.0}}, "structure": {"about": "In Å, with atoms counted from 0.", "cell": [[11.067, 0.0, 0.0], [0.0, 11.067, 0.0], [0.0, 0.0, 25.2]], "symbols": ["Si", "Si", "Ge", "Si", "Ge", "Si", "Ge", "Ge", "Ge", "Si", "Ge", "Si", "Si", "Si", "Ge", "Ge", "H", "H", "H", "H", "H", "H", "H", "H", "H", "H", "H", "H", "H", "H", "H", "H", "Si", "Ge", "Ge", "Si", "Ge", "Si", "Si", "Ge", "Si", "Ge", "Si", "Ge", "Si", "Ge", "Ge", "Si", "Ge", "Si", "Si", "Ge", "Si", "Ge", "Ge", "Si", "Ge", "Si", "Si", "Ge", "Ge", "Ge", "Si", "Si", "Si", "Ge", "Si", "Ge", "Si", "Ge", "Si", "Ge", "Cl", "Cl", "Cl", "Cl", "H", "H", "Cl", "Cl"], "positions": [[8.3, 5.533, 2.959], [0.0, 8.3, 2.959], [8.3, 0.0, 2.959], [0.0, 2.767, 2.959], [2.767, 5.533, 2.959], [5.533, 8.3, 2.959], [2.767, 0.0, 2.959], [5.533, 2.767, 2.959], [9.683, 4.15, 4.343], [1.383, 6.917, 4.343], [9.683, 9.683, 4.343], [1.383, 1.383, 4.343], [4.15, 4.15, 4.343], [6.917, 6.917, 4.343], [4.15, 9.683, 4.343], [6.917, 1.383, 4.343], [7.483, 4.721, 2.046], [9.133, 6.326, 2.044], [0.831, 9.102, 2.049], [10.237, 7.505, 2.044], [7.467, 10.225, 2.018], [9.121, 0.841, 2.006], [10.257, 1.954, 2.036], [0.807, 3.582, 2.037], [3.584, 6.371, 2.0], [1.93, 4.685, 2.029], [6.342, 9.119, 2.042], [4.724, 7.488, 2.036], [1.928, 10.234, 2.017], [3.598, 0.842, 2.015], [6.372, 3.599, 2.017], [4.704, 1.916, 2.021], [0.05, 5.515, 5.702], [2.755, 8.277, 5.745], [11.067, 0.045, 5.762], [2.724, 2.806, 5.672], [5.536, 5.533, 5.722], [8.258, 8.3, 5.685], [5.547, 11.049, 5.714], [8.334, 2.74, 5.79], [1.365, 4.125, 7.125], [4.165, 6.917, 7.224], [1.4, 9.704, 7.062], [4.116, 1.386, 6.99], [6.938, 4.166, 7.065], [9.662, 6.9, 6.99], [6.905, 9.666, 7.16], [9.718, 1.398, 7.233], [2.728, 5.482, 8.606], [5.545, 8.307, 8.639], [2.766, 11.057, 8.372], [5.531, 2.784, 8.371], [8.277, 5.543, 8.373], [11.048, 8.332, 8.37], [8.339, 11.051, 8.628], [0.044, 2.765, 8.576], [4.204, 4.072, 9.961], [6.993, 6.855, 9.854], [4.103, 9.773, 9.84], [6.825, 1.416, 9.92], [9.654, 4.236, 9.86], [1.284, 6.965, 9.915], [9.758, 9.604, 9.922], [1.46, 1.303, 9.833], [6.04, 5.1, 11.108], [8.792, 7.787, 11.155], [4.996, 0.459, 11.122], [7.758, 3.327, 11.118], [10.527, 6.056, 11.146], [2.245, 8.88, 11.079], [0.482, 10.612, 11.062], [3.253, 2.179, 11.18], [5.563, -0.13, 13.011], [2.749, 8.403, 13.141], [-0.01, 5.496, 13.053], [0.024, 11.154, 12.994], [2.838, 2.516, 12.622], [8.378, 8.151, 12.59], [8.263, 2.85, 13.179], [5.598, 5.65, 13.04]], "held_atoms": [0, 1, 2, 3, 4, 5, 6, 7, 8, 9, 10, 11, 12, 13, 14, 15, 16, 17, 18, 19, 20, 21, 22, 23, 24, 25, 26, 27, 28, 29, 30, 31], "kicked_atoms": [78], "direction_of_the_kick": [0, 0, 1], "moves_of_over_0.2_Å_by_the_end_of_the_trial_at_3.997_eV": {"Ge 67": [0.06, -0.06, 0.37], "Cl 78": [-0.32, 0.3, 2.85]}}, "run_times": ["r²SCAN relaxation in VASP (80 atoms): 321 s on 32 vCPUs (AMD EPYC).", "single point in VASP (r²SCAN), 7 runs (79 to 80 atoms): 115 to 350 s each on 32 vCPUs (AMD EPYC, Intel Xeon).", "single points of a free atom or molecule in VASP, in several spin states (r²SCAN) (1 atoms): 31 s on 16 vCPUs (AMD EPYC).", "a leg of a r²SCAN trajectory in VASP, 3 runs (80 atoms): 3,608 to 4,444 s each on 32 vCPUs (AMD EPYC).", "single points in VASP (r²SCAN, r²SCAN+rVV10, PBEsol, RPBE), 2 runs (79 to 80 atoms): 313 to 350 s each on 32 vCPUs (AMD EPYC).", "single points of a free atom or molecule in VASP, in several spin states (r²SCAN, r²SCAN+rVV10, PBEsol, RPBE) (1 atoms): 41 s on 16 vCPUs (AMD EPYC).", "r²SCAN single point in VASP, with Bader's charges by critic2 (80 atoms): 118 s on 32 vCPUs (AMD EPYC).", "single points in VASP (r²SCAN, HSE06), 2 runs (79 to 80 atoms): 878 to 1,533 s each on 32 vCPUs (AMD EPYC).", "single points of a free atom or molecule in VASP, in several spin states (r²SCAN, HSE06) (1 atoms): 42 s on 16 vCPUs (Intel Xeon)."]}